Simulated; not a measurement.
{"property": "formation energy and charge levels of a defect in a 2D semiconductor or insulator", "host": "monolayer TiS₃ (ZrSe₃ type)", "formula": "TiS3", "defect": "I on an outer site of S", "symbol": "I_S", "series": ["Atoms on an outer site of S, in monolayer TiS₃, with what is put in changing", "Monolayers with I on the site of an anion, with the host changing"], "method": "Plane-wave PAW DFT in our DFT code, on a free-standing monolayer that repeats only in its plane, with no symmetry and no vibrations. r²SCAN+rVV10 made 76 rough relaxations in a cell of 64 sites at one k-point, from different sites, remade bonds, random moves and net spins, and from the lowest neutral shapes among 120 relaxations in a learned potential. The search had no starts from the learned potential PET-MAD. In 3,051 other cases its starts gave a neutral form over 0.1 eV (4% of a typical gap) below the other first starts' in 1.0%, and such a form of another defect in 2.4%. That test covered only neutral states. r²SCAN+rVV10 relaxed the lowest few at each charge in the main cell of 192 sites at Γ, and HSE06, which has no dispersion here, relaxed the lowest few of those, and each charge's shape at the next. r²SCAN+rVV10 also tried HSE06's lowest. rev-vdW-DF2 relaxed only r²SCAN+rVV10's lowest, or failing that HSE06's. Each of these three functionals has its own lattice, which is held. Forces were brought under 0.025 eV/Å. The charges from −2 to +2 were tried. The screened hybrid is a single point on HSE06's structure. It is r²SCAN with a share of exact exchange that follows the sheet's calculated screening, from 8% at short range to 100% at long range. Spin–orbit coupling is only in the values that name it, which are single points with any moment along the normal. Each listed charge's lowest state in the main cell was tested by our DFT code's search for lower electronic states. A charged cell is corrected to a lone defect by our own form of the dielectric-slab correction (after Komsa and others, Phys. Rev. X 4, 031044), with r²SCAN+rVV10's static polarisabilities and the far atoms' potentials. The large cell has 320 sites.", "lab_check_and_known_error": "This kind missed its lab check for levels, sites and ionisation energies, and passed it for the type of doping. The levels were measured by tunnelling in Mo and W dichalcogenides on substrates, while these sheets are free, and are themselves uncertain by 0.1 to 0.35 eV. With spin–orbit shifts added, HSE06's one-electron levels missed 21 measured depths by 0.30 eV on average (14% of the gap, against a mark of 10%), mostly by being shallower, and ordered 87% of clearly different pairs rightly. Its charge transition levels missed 12 by 0.29 eV (15%), the screened hybrid's by 0.27 (14%), and both ordered only 55% rightly. HSE06 had the measured type of doping in 24 of 26 cases, and the site, shape or spin in 10 of 14, some of them measured on thicker crystals, and two hosts' ionisation energies missed by 3% on average. Before doubtful measurements were set aside those were 25 of 29, 10 of 15 and, for three hosts, 6%. No formation energy was checked against a measurement. In r²SCAN+rVV10, and mostly in Mo and W dichalcogenides, a cell about twice as large moved formation energies and levels by 0.02 eV on average (under 1% of the mean energy or gap), though a shallow carrier's can move by 0.2. In that functional VASP repeated 49 formation energies to 0.02 eV on average (0.7% of their mean size), and 99 levels to under 0.01 eV (0.3% of the gap). In 59 cases from across this kind, a search with three times the starts found an HSE06 state that was over 0.1 eV lower (4% of a typical gap) at 10 of 195 charges, by up to 0.85 eV, though at none in a Mo or W dichalcogenide.", "definitions": "A defect counts as named while its guests stay near their sites and no other atom leaves its own by most of a bond. Other defects of the same atoms, such as swaps, weren't searched in full. Charge transition levels are thermodynamic, between the lowest shapes and spins found at each charge, and include the weakly screened energy of charging a sheet in vacuum. Of the band gaps, only the screened hybrid's and G₀W₀'s have that energy too, so a level just beyond another method's edge (a negative depth) can be inside a free sheet's gap. The screened hybrid's depths can be a few tenths of an eV too large, as its gap is mostly wider than G₀W₀'s and lacks spin–orbit coupling. A substrate or a dielectric would narrow the gap, and make donors and acceptors shallower. A carrier spreads over the cell if its mean weight on the outer half of the atoms is over 60% of that on all. A charge that is only such a carrier isn't counted, and a method that doesn't hold a charge has no value for its levels. A defect that is positive at mid-gap acts as a donor, and one that is negative as an acceptor, while a neutral one may still be a deep trap. There two charges are given where a level lies within 0.1 eV, and a neutral defect's spread carrier counts as given up. The screening length is 2π times the in-plane polarisability. One-electron levels are Kohn–Sham eigenvalues above that method's valence band, aligned by the far atoms with no charge correction. They're among the ten bands on either side of the last filled one, less those that spread over the cell. Without spin or spin–orbit coupling each holds two electrons. HSE06's solid reservoirs have r²SCAN+rVV10's cells, which are scaled to its own minimum unless they hold layers, chains or molecules. In a limit that is rich in one of the host's elements, the monolayer sets the other's, and no further compound is considered. A method in which the monolayer is unstable against its elements has no such limits. Heights count from the bent sheet, and nearest atoms are in Å from the defect's middle, with z along the normal. Moments are Hirshfeld's. A small v is a vacancy.", "notes": ["At the charge +2, r²SCAN+rVV10 didn't hold a further hole at the defect.", "At the charge -2, r²SCAN+rVV10 didn't hold a further electron at the defect.", "In the screened hybrid the charge -1 is stable over less than 0.15 eV, which is within the method's error."], "host_values": {"lattice_constants_Å": {"HSE06": [3.395, 5.007], "r²SCAN+rVV10": [3.401, 5.007], "rev-vdW-DF2": [3.396, 4.993]}, "bonds_in_HSE06_Å": {"S–S": [2.03], "Ti–S": [2.44, 2.47, 2.66]}, "band_gap_eV": {"HSE06": 1.09, "screened hybrid": 1.51, "r²SCAN+rVV10": 0.52, "rev-vdW-DF2": 0.3, "r²SCAN+rVV10 with spin–orbit coupling": 0.52, "G₀W₀ from r²SCAN, on HSE06's structure": 1.37}, "valence_band_from_the_vacuum_eV": {"HSE06": -5.76, "screened hybrid": -6.03, "r²SCAN+rVV10": -5.59, "rev-vdW-DF2": -5.58, "r²SCAN+rVV10 with spin–orbit coupling": -5.59}, "static_screening_length_in_r²SCAN+rVV10_Å": 69.6, "formation_energy_eV_per_formula_unit": {"HSE06": -4.48, "r²SCAN+rVV10": -4.47, "rev-vdW-DF2": -4.16}}, "formation_energy_when_neutral_eV": {"caution": "Some of these results are doubtful; see the notes after them.", "from solid I (Cmce) and α-S": {"HSE06": 0.81, "r²SCAN+rVV10": 0.82, "rev-vdW-DF2": 0.71, "r²SCAN+rVV10 in the large cell": 0.87}, "on the two limits": "They are lower bounds, since a guest's own compounds with the host's elements may form first, which can raise them by several eV.", "Ti-rich, with I from solid I (Cmce)": {"HSE06": -0.68, "r²SCAN+rVV10": -0.67, "rev-vdW-DF2": -0.68}, "S-rich, with I from solid I (Cmce)": {"HSE06": 0.81, "r²SCAN+rVV10": 0.82, "rev-vdW-DF2": 0.71}, "notes_on_the_results": {"caution": ["The defect overlaps its images, so this value depends on the cell's size. In r²SCAN+rVV10 it moves by +0.18 eV from Γ to the zone's boundary. In r²SCAN+rVV10 and rev-vdW-DF2 a carrier spreads over the cell, unlike in HSE06."]}}, "charge_with_the_Fermi_level_at_mid_gap": {"HSE06": "+1 or 0", "screened hybrid": "+1 or 0", "r²SCAN+rVV10": "+1", "rev-vdW-DF2": "+1"}, "charges_stable_within_the_gap": {"HSE06": [1, 0], "screened hybrid": [1, 0, -1]}, "charge_transition_levels": [{"transition": "(+1/0)", "caution": "Some of these results are doubtful; see the notes after them.", "from_the_vacuum_eV": {"HSE06": -5.2, "screened hybrid": -5.25, "r²SCAN+rVV10": -5.4, "rev-vdW-DF2": -5.59, "r²SCAN+rVV10 with spin–orbit coupling": -5.41, "r²SCAN+rVV10 in the large cell": -5.37}, "above_the_valence_band_eV": {"HSE06": 0.57, "screened hybrid": 0.78, "r²SCAN+rVV10": 0.18, "rev-vdW-DF2": -0.02, "r²SCAN+rVV10 with spin–orbit coupling": 0.18, "r²SCAN+rVV10 in the large cell": 0.22}, "below_the_conduction_band_eV": {"HSE06": 0.53, "screened hybrid": 0.73, "r²SCAN+rVV10": 0.34, "rev-vdW-DF2": 0.31, "r²SCAN+rVV10 with spin–orbit coupling": 0.34, "r²SCAN+rVV10 in the large cell": 0.3}, "notes_on_the_results": {"caution": ["The defect overlaps its images, so this value depends on the cell's size. In r²SCAN+rVV10 it moves by +0.12 eV from Γ to the zone's boundary. In r²SCAN+rVV10, rev-vdW-DF2 and r²SCAN+rVV10 with spin–orbit coupling a carrier spreads over the cell, unlike in HSE06."]}}, {"transition": "(0/-1)", "caution": "Some of these results are doubtful; see the notes after them.", "from_the_vacuum_eV": {"HSE06": -4.38, "screened hybrid": -4.56, "r²SCAN+rVV10": -4.68, "r²SCAN+rVV10 with spin–orbit coupling": -4.7}, "above_the_valence_band_eV": {"HSE06": 1.38, "screened hybrid": 1.47, "r²SCAN+rVV10": 0.91, "r²SCAN+rVV10 with spin–orbit coupling": 0.88}, "below_the_conduction_band_eV": {"HSE06": -0.29, "screened hybrid": 0.04, "r²SCAN+rVV10": -0.38, "r²SCAN+rVV10 with spin–orbit coupling": -0.37}, "notes_on_the_results": {"caution": ["In r²SCAN+rVV10 and r²SCAN+rVV10 with spin–orbit coupling a carrier spreads over the cell, unlike in HSE06. At the charge -1 the carrier is lower when spread over the cell in r²SCAN+rVV10, where a higher state that holds it is counted."]}}], "agreement_of_the_methods": "HSE06, r²SCAN+rVV10 and rev-vdW-DF2 agree on the sign of the formation energy from the elements, and span 0.11 eV, or 13% of the largest. HSE06, screened hybrid, r²SCAN+rVV10 and rev-vdW-DF2 agree on its charge at mid-gap, though a level lies close to there. From the vacuum, the 4 functionals' (+1/0) levels span 0.39 eV, or 36% of HSE06's gap. From the vacuum, the 3 functionals' (0/-1) levels span 0.30 eV, or 27% of HSE06's gap.", "states": [{"charge": 1, "method": "HSE06", "net_spin_μB": 0, "structure": "One S lies 0.19 Å inwards and 1.00 Å sideways from a site of S, with 1 I at 2.37 Å and 2 Ti at 2.44 Å. One I lies 2.19 Å outwards and 1.01 Å sideways from a site of S, with 1 S at 2.37 Å. From it, that site's other neighbours are 2 Ti at 4.31 Å. Those two sites are 2.03 Å apart, in one plane of atoms.", "Bader_charges_e": ["S -0.73", "I +0.17"], "one_electron_levels_in_the_gap_eV": {"HSE06": [], "r²SCAN+rVV10 with spin–orbit coupling": []}, "charge_correction_eV": 0.73, "nearest_atoms": ["S 0.00 0.00 2.59", "I 0.00 0.00 4.96", "Ti -1.95 0.00 1.11", "Ti 1.94 0.01 1.11", "S 0.00 -3.88 2.77", "S 0.00 3.89 2.77", "S 0.00 0.00 -0.40", "S -1.72 2.48 0.42", "S 1.71 2.48 0.42", "S -1.72 -2.47 0.42", "S 1.71 -2.47 0.42", "S -3.40 1.02 2.74", "S 3.39 1.02 2.74", "S -3.40 -1.01 2.74", "S 3.40 -1.01 2.74"]}, {"charge": 0, "method": "HSE06", "net_spin_μB": 1, "structure": "One S lies 0.18 Å inwards and 1.02 Å sideways from a site of S, with 1 I at 2.39 Å and 2 Ti at 2.41 and 2.43 Å. One I lies 2.20 Å outwards and 1.01 Å sideways from a site of S, with 1 S at 2.39 Å. From it, that site's other neighbours are 2 Ti at 4.28 and 4.31 Å. Those two sites are 2.03 Å apart, in one plane of atoms.", "largest_moments_μB": ["Ti 0.57", "Ti 0.25"], "Bader_charges_e": ["S -0.72", "I +0.09"], "one_electron_levels_in_the_gap_eV": {"HSE06": ["0.34: up, filled, 68% on Ti, 29% on S"], "r²SCAN+rVV10 with spin–orbit coupling": []}, "nearest_atoms": ["S -0.06 0.00 2.60", "I 0.06 0.00 4.99", "Ti -2.04 0.00 1.22", "Ti 1.86 0.00 1.11", "S -0.05 3.88 2.77", "S -0.05 -3.88 2.77", "S -0.06 0.00 -0.39", "S 1.66 2.48 0.42", "S 1.66 -2.47 0.42", "S -1.77 2.49 0.43", "S -1.77 -2.49 0.43", "S 3.33 1.01 2.74", "S 3.33 -1.01 2.74", "S -3.50 -1.01 2.87", "S -3.50 1.01 2.87"], "next_states_found": [{"higher_by_eV": {"HSE06": 0.04}, "net_spin_μB": 1, "structure": "One S lies 1.01 Å sideways from a site of S, with 2 Ti at 2.35 Å and 1 I at 2.52 Å. One I lies 2.48 Å outwards and 1.02 Å sideways from a site of S, with 1 S at 2.52 Å. A site of S is empty, and around it Ti–Ti is 3.55 Å, against 3.40 Å in the perfect sheet. Those two sites are 2.02 Å apart, in one plane of atoms."}]}, {"charge": -1, "method": "HSE06", "net_spin_μB": 0, "structure": "One S lies 1.00 Å sideways from a site of S, with 2 Ti at 2.27 Å and 1 I at 2.85 Å. One I lies 2.86 Å beyond the sheet's outer plane of atoms, in line with a site of S on the sheet's far side along the normal, with 1 S at 2.85 Å. A site of S is empty, and around it Ti–Ti is 3.34 Å, against 3.40 Å in the perfect sheet. Those two sites are 2.02 Å apart, in one plane of atoms.", "Bader_charges_e": ["S -0.86", "I -0.39"], "one_electron_levels_in_the_gap_eV": {"HSE06": ["0.75: filled, 44% on I, 33% on Ti, 23% on S"], "r²SCAN+rVV10 with spin–orbit coupling": ["0.45 (×2): filled"]}, "charge_correction_eV": 0.88, "nearest_atoms": ["S 0.00 0.02 2.77", "I 0.00 -0.02 5.62", "Ti -1.67 0.03 1.24", "Ti 1.67 0.03 1.24", "S 0.00 3.90 2.75", "S 0.00 -3.85 2.75", "S -1.67 2.51 0.39", "S 1.67 2.51 0.39", "S -1.67 -2.46 0.39", "S 1.67 -2.46 0.39", "S 0.00 0.03 -0.55", "S 3.33 1.03 2.78", "S -3.33 1.03 2.78", "S -3.33 -0.98 2.78", "S 3.33 -0.98 2.78"]}], "lowest_neutral_shapes_of_the_search": [{"method": "r²SCAN+rVV10, roughly, in the small cell", "above_the_lowest_eV": 0.0, "net_spin_μB": 1, "structure": "One S lies 0.28 Å inwards and 1.02 Å sideways from a site of S, with 1 I at 2.41 Å and 2 Ti at 2.42 Å. One I lies 2.12 Å outwards and 1.03 Å sideways from a site of S, with 1 S at 2.41 Å. A site of S is empty, and around it Ti–Ti is 3.99 Å, against 3.40 Å in the perfect sheet. Those two sites are 2.03 Å apart, in one plane of atoms."}, {"method": "r²SCAN+rVV10, roughly, in the small cell", "above_the_lowest_eV": 0.01, "net_spin_μB": 1, "structure": "One S lies 0.99 Å sideways from a site of S, with 2 Ti at 2.34 Å and 1 I at 2.62 Å. One I lies 2.50 Å outwards and 0.41 Å sideways from a site of S, with 1 S at 2.62 Å. From it, that site's other neighbours are 2 Ti at 4.49 Å. Those two sites are 2.03 Å apart, in one plane of atoms."}, {"method": "r²SCAN+rVV10, roughly, in the small cell", "above_the_lowest_eV": 0.51, "net_spin_μB": 1, "structure": "One I lies 0.62 Å outwards and 0.27 Å sideways from a site of S, with 2 S at 2.69 and 2.90 Å and 2 Ti at 3.00 and 3.02 Å."}], "run_times": ["r²SCAN+rVV10 single point in our DFT code (64 atoms): 19 s on 4 vCPUs (AMD EPYC).", "r²SCAN+rVV10 rough relaxations of the search, up to eight in turn, in our DFT code, 17 runs (64 atoms): 53 to 4,573 s each on 4 vCPUs (AMD EPYC 9755).", "relaxations with a learned potential, and not DFT (64 atoms): 7 s on one shared H100.", "r²SCAN+rVV10 single point in our DFT code, 5 runs (192 atoms): 58 to 226 s each on 16 vCPUs (AMD EPYC, AMD EPYC 9755).", "r²SCAN+rVV10 relaxation in our DFT code, 11 runs (192 atoms): 198 to 959 s each on 16 vCPUs (AMD EPYC 9755, Intel Xeon 6975P-C).", "HSE06 single point in our DFT code (192 atoms): 14 s on one H200.", "HSE06 relaxation in our DFT code, 6 runs (192 atoms): 16 to 42 s each on one H100.", "HSE06 search for a lower electronic state in our DFT code, 4 runs (192 atoms): 48 to 158 s each on one H100.", "r²SCAN+rVV10 search for a lower electronic state in our DFT code, 3 runs (192 atoms): 790 to 1,822 s each on 16 vCPUs (AMD EPYC 9755).", "screened hybrid single point in our DFT code (192 atoms): 42 s on one H200.", "screened hybrid single point with a search for a lower electronic state in our DFT code, 3 runs (192 atoms): 68 to 145 s each on one H100.", "rev-vdW-DF2 single point in our DFT code (192 atoms): 39 s on 16 vCPUs (AMD EPYC).", "rev-vdW-DF2 relaxation with a search for a lower electronic state in our DFT code, 3 runs (192 atoms): 276 to 688 s each on 16 vCPUs (AMD EPYC 9755).", "r²SCAN+rVV10 spin–orbit single point in our DFT code (192 atoms): 20 s on one H200.", "r²SCAN+rVV10 spin–orbit single point with a search for a lower electronic state in our DFT code, 3 runs (192 atoms): 28 to 51 s each on one H100.", "r²SCAN+rVV10 single point in our DFT code (320 atoms): 13 s on one H200.", "r²SCAN+rVV10 relaxation in our DFT code, 3 runs (320 atoms): 20 to 33 s each on one H100."]}